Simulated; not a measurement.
{"formula": "Ce2ThSi6", "space_group": "P6/mmm", "property": "magnetic ground state among collinear orders", "method": {"name": "r²SCAN", "program": "dft", "known_error": "On compounds of Ce, Yb and the actinides in our tests, it told rightly whether a magnet has a net moment or is an antiferromagnet in 29 of 41, and gave moments to 30 of 43 that have no magnetic order. Its competing phases and elements may have used any of our builds. Put on one zero, their energies agreed within 0.13 meV per atom in nine of ten, but about one magnetic run in fifty ended in another state."}, "notes": ["The moments are spins alone, and a site's is that within a sphere whose radius is about 0.4 of its atom's shortest bond.", "The values with spin–orbit coupling rest on a further run, with no atom moved and the spins started along c. All the others leave it out. A small change in Ce's spin doesn't show that the coupling matters little.", "r²SCAN leaves the 4f electron of trivalent Ce at the Fermi level, which can make an insulator a metal. A partly filled 4f shell has several states in r²SCAN, and a calculation can end in one that is up to 0.1 eV per atom above the lowest.", "The moment on Ce is the spin alone, without the orbital moment, which opposes the spin and is usually larger."], "caution": "Some of these results are doubtful; see the notes after them.", "structure": {"cell": {"a": 7.074, "c": 4.191}, "sites": [["Ce", "2c", "1/3", "2/3", 0], ["Th", "1a", 0, 0, 0], ["Si", "6k", 0.3338, 0, 0.5]], "relaxed_in": "r²SCAN", "starting_structure": "a calculated one from the Alexandria database"}, "values": {"magnetic_order": "antiferromagnetic", "kind_of_order_is_decided_in_this_method": true, "net_moment_μB_per_formula_unit": 0.0, "site_moments_μB": {"Ce": [0.72, -0.72]}, "with_spin_orbit": {"sizes_of_spin_moments_μB": {"Ce": 0.68}}, "without_it_on_the_same_k_points": {"sizes_of_spin_moments_μB": {"Ce": 0.73}}, "list_of_orders": [{"order": "spins opposed in all of the Ce–Ce pairs at 4.07 Å and none at 4.17 Å (0.6 μB on Ce)", "energy_meV_per_magnetic_atom": -7.7}, {"order": "the ground state's order (spins opposed in 2/3 of the Ce–Ce pairs at 4.07 Å and none at 4.17 Å)", "energy_meV_per_magnetic_atom": -6.2}, {"order": "spins opposed in all of the Ce–Ce pairs at 4.07 Å and all at 4.17 Å (0.5 μB on Ce)", "energy_meV_per_magnetic_atom": -2.3}, {"order": "no moments", "energy_meV_per_magnetic_atom": 0}]}, "ground_state": {"method": "r²SCAN", "program": "dft", "energy_above_hull_meV_per_atom": 4}, "notes_on_the_results": {"notes": ["By their coarse meshes of k-points, the list's energies can be several meV off.", "Spins are opposed in 2/3 of the Ce–Ce pairs at 4.08 Å and in none at 4.19 Å. The spins form alternating (110) layers, 3.5 Å apart. Only some starts reach its moments, and DFT often gives such a metal moments that the real one lacks, so this one's may not be real.", "This is the lowest state found from 11 collinear starts. The list's distances and energies, per Ce, are from rougher runs with fewer k-points, on the structure relaxed from parallel spins. With the two compared states relaxed and with the full k-points, this state lies 17.1 meV per Ce below the state without moments. The order that is lowest in the list ends 5.0 meV per Ce above this one.", "In its magnetic order, a distortion strains the crystal by up to 0.5%, which is averaged out in the structure that is given."]}}